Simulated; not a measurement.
{"material": "amorphous SiO₂/largely crystalline HfO₂ with an oxide layer of V, at 3.6×10¹⁴ cations/cm²", "family": "thinner and thicker dipole layers between amorphous silica and largely crystalline hafnia", "design": {"dopant": "V", "codopant": null, "share": 50, "cations": 4}, "added_cations_1e14_per_cm2": {"V": 3.63}, "method": "Learned potentials made this structure. NEP89 quenched the two films, and PET-MAD relaxed them, and then, with every mass set to 25 u, melted the middle of the stack at 5000 K, held it at 3200 K for 4.5 ps, cooled it to 1400 K in 9 ps and then to 100 K, and relaxed it. r²SCAN at 500 eV (PAW, Γ point, dipole correction) then relaxed it for up to 12 steps, towards 0.12 eV/Å. Atoms tagged 0 stayed where the potentials put them, and those tagged 2 moved as one body. The undoped stacks' and crystalline oxides' values were calculated beforehand in the DFT code, with the same PAW files. A threshold shift is the vacuum step of a blank, which is the same stack with a layer of HfO₂, less this stack's. The blank's layer has as many cations as this one. What HSE06 adds to the blank is taken from a blank with eight. No cell was tested for whether bonds still join the silica to the hafnia.", "check_against_measurements": "At this dose the method failed its check. With La, Al and Y, mean shifts from the blank were 0.165 V off, where predicting no shift gives 0.166, though the three came out in the measured order. From the stack with no layer, which wasn't the check's zero, they were 0.05 V off. The measured values were interpolated or scaled from other doses, and the other elements and quantities are unchecked at this one. No measured shift was compared for V.", "limits": "There is no silicon channel, gate metal or fixed charge, and the layer was put at the interface by hand. The potentials have no explicit long-range electrostatics. PET-MAD's energies favour large dipoles more than r²SCAN's do, so it probably exaggerates differences between layers. The slab's free faces can set its gap. The melt's height is fixed by an assumed volume for each oxide, which the added thickness mostly repeats.", "note": "This is one small glass. Its step scatters from glass to glass by 0.6 to 1.2 V, depending on the layer, so only the mean of many is a prediction. A state's shares are as the DFT code divides it among the atoms, and another division would give other shares.", "zero_of_the_shifts": "The blank only adds HfO₂ to HfO₂, which should shift nothing, yet its vacuum step lies 0.21 ± 0.05 V from that of the stack with no layer, for an unknown cause. So the zero of these shifts is unsure by about that much, and those from the blank were mostly more negative than the measured ones. This layer's mean shift is negative from the blank and positive from the stack with no layer, so the calculation doesn't show which way it moves a threshold.", "threshold_shift_of_all_cells_V": {"mean": -0.183, "standard_error": 0.064, "cells": 127, "mean_from_the_stack_with_no_layer": 0.032}, "r2SCAN": {"vacuum_step_hafnia_less_silica_eV": -1.596, "slab_gap_eV": 2.513, "highest_filled_state_shares": {"O": 0.96, "Si": 0.0, "Hf": 0.03, "V": 0.02}, "lowest_empty_state_shares": {"O": 0.27, "Si": 0.0, "Hf": 0.03, "V": 0.7}, "threshold_shift_V": -0.246, "largest_force_left_eV_per_angstrom": 0.115, "dopants": {"V": {"effective_coordination_number": 3.65, "oxygen_bond_angstrom": 1.709, "share_of_its_oxygens_on_Si": 0.14, "share_of_its_oxygens_on_Hf": 0.57}}, "Si_O_Si_bridges": 47, "oxygens_on_one_Si": 2, "O_O_bonds": 0}, "structure_from_the_learned_potentials": {"cell_angstrom": [10.5, 10.5, 29.0], "elements": "O Si O Si O O O Si Si Si Si O O O O O O O Si O O O O O O O O Si Si O O O Si Si Si Si O O O O O Si O Si Si O O Si O O O Si Si Si O O Si O O O O O O O O O O Si Si O O Si O O O Hf Hf O O O O Hf Hf O O Hf O O O Hf Hf O Hf O O O O O O Hf Hf Hf O Hf Hf O O O O O O O O O Hf Hf Hf O O O O Hf Hf O O O Hf O O Hf O Hf Hf O Hf O O O O Hf O O O O O V O O O V O O O V O O V O", "tags": "00011100100010000111001100100010110000110000111000011111110011111011111012211122112222122111112111222211121111111112222122222211112121212212222211111111111111", "positions_angstrom": [[5.39, 8.342, 6.13], [2.246, 3.444, 6.214], [2.34, 6.485, 8.198], [3.539, 8.983, 11.182], [9.053, 5.298, 10.944], [6.394, 9.191, 12.939], [1.194, 2.421, 5.497], [0.856, 8.887, 6.713], [7.686, 4.639, 10.381], [4.861, 2.137, 6.829], [2.404, 6.354, 6.569], [0.125, 1.775, 7.822], [9.788, 9.362, 10.648], [1.341, 10.381, 6.275], [5.27, 7.155, 8.446], [6.27, 3.005, 6.841], [5.158, 4.375, 8.689], [3.091, 3.876, 10.049], [1.978, 1.243, 11.382], [5.619, 6.656, 13.262], [3.773, 2.955, 5.922], [7.704, 4.504, 8.724], [8.811, 10.18, 12.946], [3.844, 5.052, 12.208], [3.962, 6.274, 6.2], [1.108, 8.76, 8.31], [2.474, 8.077, 10.395], [6.443, 4.4, 7.694], [5.823, 9.786, 6.744], [7.312, 9.922, 6.155], [7.454, 10.466, 10.736], [1.628, 7.661, 5.974], [5.458, 5.302, 12.371], [6.357, 2.689, 11.915], [0.986, 2.712, 8.802], [5.941, 8.342, 9.302], [6.418, 5.698, 6.701], [5.719, 9.681, 8.373], [3.082, 0.043, 11.256], [0.64, 8.788, 12.98], [4.353, 1.982, 8.38], [0.433, 1.247, 6.318], [5.031, 0.62, 6.27], [8.786, 10.09, 6.708], [10.223, 9.859, 12.164], [5.022, 8.678, 10.577], [4.786, 8.704, 14.931], [1.553, 7.498, 9.212], [9.752, 8.802, 6.445], [9.444, 0.815, 5.856], [1.853, 4.984, 5.879], [2.675, 4.096, 11.602], [0.096, 5.161, 10.478], [5.184, 8.216, 13.423], [0.622, 0.703, 12.08], [2.501, 2.571, 12.19], [7.3, 10.403, 12.361], [5.164, 2.562, 10.807], [0.121, 3.906, 9.449], [8.699, 10.322, 8.323], [7.548, 8.21, 9.552], [6.382, 5.477, 10.995], [6.024, 3.893, 12.968], [0.369, 6.614, 9.827], [1.592, 1.686, 9.884], [2.088, 3.343, 7.813], [1.232, 4.862, 11.619], [8.433, 9.596, 9.76], [4.432, 3.171, 9.484], [7.641, 3.142, 11.029], [6.618, 1.326, 12.744], [5.295, 6.881, 6.844], [6.435, 9.286, 18.087], [7.781, 0.521, 23.499], [7.453, 9.271, 21.686], [4.644, 5.826, 19.367], [7.337, 0.658, 17.923], [8.542, 5.703, 17.799], [10.222, 0.526, 23.448], [4.924, 9.277, 21.49], [2.734, 0.257, 15.922], [2.1, 4.099, 18.237], [1.091, 4.021, 21.975], [2.53, 4.02, 23.501], [4.972, 7.526, 23.448], [8.927, 5.771, 23.075], [8.779, 4.0, 19.638], [7.781, 4.021, 23.503], [2.204, 2.271, 21.687], [9.897, 2.282, 19.305], [7.371, 7.395, 18.16], [3.545, 2.647, 17.536], [7.29, 4.066, 18.098], [6.031, 0.549, 19.872], [2.531, 0.52, 23.501], [6.049, 5.837, 17.95], [6.13, 3.78, 16.187], [0.811, 0.57, 19.793], [7.453, 2.272, 21.688], [3.676, 5.77, 23.076], [3.676, 9.269, 23.075], [6.341, 4.022, 21.976], [0.846, 7.471, 19.75], [9.894, 5.747, 19.363], [10.108, 9.205, 19.38], [2.203, 9.271, 21.686], [3.49, 4.027, 19.698], [5.318, 0.718, 16.161], [4.054, 2.859, 14.876], [0.801, 4.01, 19.821], [1.161, 9.32, 18.005], [6.046, 4.039, 19.8], [8.84, 0.374, 19.249], [8.787, 7.518, 19.668], [4.681, 2.304, 19.45], [1.09, 0.521, 21.975], [8.927, 2.272, 23.076], [10.222, 4.026, 23.445], [10.176, 2.278, 21.491], [6.044, 7.515, 19.854], [7.782, 7.521, 23.5], [1.091, 7.521, 21.973], [8.926, 9.271, 23.075], [2.531, 7.52, 23.499], [10.175, 9.28, 21.489], [10.175, 5.78, 21.49], [4.871, 9.272, 19.382], [8.541, 2.397, 17.736], [7.973, 0.003, 16.067], [2.079, 7.393, 17.935], [2.203, 5.77, 21.686], [2.018, 0.618, 17.98], [6.341, 7.521, 21.975], [3.549, 0.551, 19.249], [6.34, 0.52, 21.974], [0.821, 5.719, 17.87], [7.454, 5.77, 21.689], [10.222, 7.526, 23.446], [3.538, 7.61, 19.435], [3.676, 2.27, 23.077], [4.926, 2.277, 21.492], [4.971, 4.025, 23.448], [4.972, 0.523, 23.447], [4.925, 5.78, 21.491], [1.764, 7.744, 15.839], [0.582, 8.45, 14.775], [3.756, 8.462, 12.693], [3.308, 5.707, 17.759], [3.841, 9.086, 17.492], [4.895, 2.628, 16.19], [0.019, 9.83, 15.478], [9.129, 8.666, 17.564], [0.93, 2.327, 17.858], [4.185, 9.923, 16.029], [6.064, 2.224, 18.038], [9.625, 7.605, 14.905], [8.642, 8.927, 15.932], [7.342, 7.888, 16.028]]}, "structure_after_r2SCAN": {"cell_angstrom": [10.5, 10.5, 29.0], "elements": "O Si O Si O O O Si Si Si Si O O O O O O O Si O O O O O O O O Si Si O O O Si Si Si Si O O O O O Si O Si Si O O Si O O O Si Si Si O O Si O O O O O O O O O O Si Si O O Si O O O Hf Hf O O O O Hf Hf O O Hf O O O Hf Hf O Hf O O O O O O Hf Hf Hf O Hf Hf O O O O O O O O O Hf Hf Hf O O O O Hf Hf O O O Hf O O Hf O Hf Hf O Hf O O O O Hf O O O O O V O O O V O O O V O O V O", "tags": "00011100100010000111001100100010110000110000111000011111110011111011111012211122112222122111112111222211121111111112222122222211112121212212222211111111111111", "positions_angstrom": [[5.39, 8.342, 6.13], [2.246, 3.444, 6.214], [2.34, 6.485, 8.198], [3.545, 8.991, 11.166], [9.052, 5.281, 10.948], [6.344, 9.193, 12.987], [1.194, 2.421, 5.497], [0.856, 8.887, 6.713], [7.693, 4.614, 10.378], [4.861, 2.137, 6.829], [2.404, 6.354, 6.569], [0.125, 1.775, 7.822], [9.776, 9.344, 10.656], [1.341, 10.381, 6.275], [5.27, 7.155, 8.446], [6.27, 3.005, 6.841], [5.158, 4.375, 8.689], [3.084, 3.85, 10.049], [1.967, 1.214, 11.386], [5.625, 6.631, 13.197], [3.773, 2.955, 5.922], [7.704, 4.504, 8.724], [8.788, 10.166, 12.94], [3.843, 5.006, 12.21], [3.962, 6.274, 6.2], [1.108, 8.76, 8.31], [2.475, 8.084, 10.388], [6.443, 4.4, 7.694], [5.823, 9.786, 6.744], [7.312, 9.922, 6.155], [7.431, 10.432, 10.743], [1.628, 7.661, 5.974], [5.457, 5.263, 12.348], [6.364, 2.67, 11.913], [0.986, 2.712, 8.802], [5.941, 8.342, 9.302], [6.418, 5.698, 6.701], [5.719, 9.681, 8.373], [3.106, 0.052, 11.224], [0.527, 8.684, 13.034], [4.353, 1.982, 8.38], [0.433, 1.247, 6.318], [5.031, 0.62, 6.27], [8.786, 10.09, 6.708], [10.197, 9.808, 12.187], [5.032, 8.669, 10.583], [4.696, 8.465, 14.937], [1.553, 7.498, 9.212], [9.752, 8.802, 6.445], [9.444, 0.815, 5.856], [1.853, 4.984, 5.879], [2.664, 4.068, 11.601], [0.096, 5.157, 10.481], [5.149, 8.166, 13.401], [0.661, 0.607, 12.117], [2.472, 2.549, 12.19], [7.277, 10.376, 12.37], [5.168, 2.562, 10.807], [0.121, 3.906, 9.449], [8.699, 10.322, 8.323], [7.548, 8.2, 9.537], [6.377, 5.431, 10.974], [6.033, 3.871, 12.97], [0.372, 6.61, 9.832], [1.547, 1.678, 9.903], [2.088, 3.343, 7.813], [1.231, 4.852, 11.619], [8.427, 9.587, 9.76], [4.436, 3.167, 9.484], [7.652, 3.115, 11.024], [6.616, 1.31, 12.743], [5.295, 6.881, 6.844], [6.223, 8.875, 18.152], [7.514, 0.106, 23.54], [7.186, 8.856, 21.727], [4.388, 5.426, 19.405], [7.095, 0.255, 17.943], [8.308, 5.292, 17.854], [9.954, 0.111, 23.49], [4.657, 8.863, 21.531], [2.528, -0.091, 15.95], [1.862, 3.69, 18.271], [0.823, 3.606, 22.016], [2.263, 3.605, 23.542], [4.704, 7.111, 23.489], [8.659, 5.357, 23.116], [8.536, 3.581, 19.686], [7.514, 3.606, 23.544], [1.936, 1.856, 21.728], [9.666, 1.859, 19.338], [7.132, 6.976, 18.218], [3.348, 2.296, 17.543], [7.064, 3.659, 18.159], [5.78, 0.15, 19.907], [2.264, 0.106, 23.542], [5.81, 5.421, 18.012], [5.964, 3.392, 16.229], [0.558, 0.157, 19.834], [7.186, 1.858, 21.729], [3.408, 5.356, 23.117], [3.409, 8.855, 23.116], [6.073, 3.608, 22.017], [0.595, 7.044, 19.787], [9.653, 5.337, 19.406], [9.866, 8.784, 19.422], [1.936, 8.856, 21.728], [3.231, 3.621, 19.744], [5.137, 0.369, 16.255], [3.947, 2.444, 14.851], [0.551, 3.6, 19.857], [0.956, 8.9, 18.072], [5.794, 3.632, 19.853], [8.601, -0.063, 19.254], [8.536, 7.112, 19.731], [4.441, 1.91, 19.487], [0.822, 0.107, 22.016], [8.66, 1.857, 23.118], [9.954, 3.612, 23.486], [9.908, 1.864, 21.532], [5.777, 7.105, 19.9], [7.514, 7.106, 23.541], [0.824, 7.107, 22.014], [8.659, 8.856, 23.116], [2.263, 7.105, 23.54], [9.908, 8.866, 21.53], [9.907, 5.365, 21.531], [4.637, 8.87, 19.416], [8.316, 1.982, 17.778], [7.764, -0.46, 16.114], [1.82, 6.969, 17.949], [1.936, 5.355, 21.727], [1.78, 0.194, 18.004], [6.073, 7.107, 22.016], [3.303, 0.161, 19.269], [6.073, 0.106, 22.015], [0.575, 5.307, 17.898], [7.186, 5.356, 21.73], [9.955, 7.112, 23.487], [3.287, 7.224, 19.428], [3.409, 1.856, 23.118], [4.658, 1.862, 21.533], [4.704, 3.611, 23.489], [4.704, 0.108, 23.488], [4.657, 5.365, 21.532], [1.498, 7.412, 15.85], [0.382, 8.242, 14.802], [3.73, 8.456, 12.674], [3.065, 5.301, 17.792], [3.655, 8.733, 17.498], [4.708, 2.265, 16.224], [-0.125, 9.552, 15.612], [8.967, 8.169, 17.585], [0.711, 1.909, 17.907], [3.992, 9.596, 16.061], [5.84, 1.84, 18.092], [9.356, 7.412, 14.8], [8.394, 8.447, 15.985], [7.089, 7.421, 16.111]]}, "run_times": ["melt and quench of 2 cells with the learned potential PET-MAD, 64 runs (158 atoms): 4,164 to 5,514 s each on 4 vCPUs (AMD EPYC).", "r²SCAN relaxation, 128 runs (158 atoms): 107 to 878 s each on 16 vCPUs (AMD EPYC, Intel Xeon).", "HSE06 single point, 4 runs (158 atoms): 490 to 1,251 s each on 16 vCPUs (AMD EPYC, Intel Xeon)."]}